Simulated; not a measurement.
{"formula": "CuZnBr4", "space_group": "I-4", "property": "relaxed structure and formation energy", "method": {"name": "r²SCAN+rVV10", "program": "dft"}, "notes": ["A learned potential took the relaxation's first steps, and DFT finished it. No distortion of lower symmetry was looked for, except any that an order of spins or orbitals brings, so the crystal may be unstable against one.", "The hull is built from a list of measured and predicted phases of these elements, in the same method. Most of those were relaxed by a learned potential and then loosely by DFT, which in a few left the potential's cell as it was.", "In our tests the cohesive energies of 22 transition metals missed by 0.4 eV per atom on average, and a compound carries its elements' errors in proportion.", "The formation energy is relative to fcc Cu, hcp Zn and solid Br₂.", "Our list of phases has no other structure of this formula, so none was compared.", "Without a U, the gap in r²SCAN+rVV10 of a compound with moments on an open d shell can be several times too narrow.", "r²SCAN+rVV10 can choose the wrong magnetic order, or give one to a crystal that really has none."], "values": {"formation_energy_eV_per_atom": -0.659, "energy_above_hull_meV_per_atom": 57, "cohesive_energy_eV_per_atom": 2.62, "band_gap_eV": 0.7, "gap_is_direct": false, "least_direct_gap_eV": 0.75, "density_g_per_cm3": 4.36, "volume_Å3_per_atom": 28.44, "magnetic_order": "ferromagnetic", "kind_of_order_is_decided_in_this_method": true, "net_moment_μB_per_formula_unit": 1.0, "dimensions_of_bonding": 3, "is_polar": false, "nearest_neighbours_Å": {"Cu–Br": 2.39, "Zn–Br": 2.42}, "neighbours": {"Cu": "4 Br at 2.39 Å [CuBr₄, with angles of 97 and 138°]", "Zn": "4 Br at 2.42 Å [ZnBr₄ tetrahedron, angles 104 to 122°]", "Br": "1 Cu at 2.39 Å and 1 Zn at 2.42 Å (Cu–Br–Zn 105°)"}, "shortest_distances_of_other_pairs_Å": {"Cu–Zn": 3.83}, "lowest_mixture_of_other_formulas": [{"formula": "CuBr2", "space_group": "C2/m", "share_of_atoms": 0.5, "formation_energy_eV_per_atom": -0.422, "structure_is_from": "the Materials Project"}, {"formula": "ZnBr2", "space_group": "I4_1/acd", "share_of_atoms": 0.5, "formation_energy_eV_per_atom": -1.011, "structure_is_from": "the Materials Project"}], "energy_above_that_mixture_meV_per_atom": 57}, "structure": {"cell": {"a": 6.487, "c": 8.11}, "sites": [["Cu", "2a", 0, 0, 0], ["Zn", "2c", 0, 0.5, 0.25], ["Br", "8g", 0.2225, 0.2619, 0.1051]], "relaxed_in": "r²SCAN+rVV10", "before_relaxation": {"source": "a calculated one from the Alexandria database", "space_group": "I-4", "cell": {"a": 6.906, "c": 8.314}, "sites": [["Cu", "2a", 0, 0, 0], ["Zn", "2c", 0, 0.5, 0.25], ["Br", "8g", 0.1937, 0.268, 0.0954]]}}, "notes_on_the_results": {"notes": ["Through its 4 Br, Cu shares corners with 4 Zn. Through its 4 Br, Zn shares corners with 4 Cu.", "The band gap runs from the top of the valence bands at Γ in the majority spin to the bottom of the conduction bands at a point near k = (0, 0, 0.36) in the other. At their nearest, the two edges' k-points lie 0.28 Å⁻¹ apart. The least direct gap within one spin lies at a point near k = (0, 0, 0.28). Here k is in the reciprocal axes of the conventional cell."], "on_the_method": {"known_error": "On compounds with a large volume per atom in our tests, it missed measured formation enthalpies by 0.06 eV per atom and volumes by 1.7% on average. Its competing phases and elements may have used any of our builds. Put on one zero, their energies agreed within 0.13 meV per atom in nine of ten, but about one magnetic run in fifty ended in another state."}}, "run_times": {"relaxation_and_ground_state": ["The learned potential PET-MAD, first guess at the structure, which DFT may not use (6 atoms): 9 s on 4 vCPUs (AMD EPYC).", "r²SCAN+rVV10 single point, 6 runs: from 8 s (6 atoms, 4×4×4 k-mesh, spin-polarised, light settings) to 21 s (6 atoms, 6×6×6 k-mesh, spin-polarised) on 4 vCPUs (Intel Xeon), summing to 84 s.", "r²SCAN+rVV10 single point, 2 runs (12 atoms, spin-polarised): 4 s (32 k-points, light settings) and 15 s (108 k-points) on 16 vCPUs.", "r²SCAN+rVV10 relaxation (6 atoms, 108 k-points, spin-polarised, 6 steps): 17 s on 16 vCPUs (Intel Xeon).", "r²SCAN+rVV10 single point with band energies, 2 runs (6 atoms, 6×6×6 k-mesh, spin-polarised): 13 s (bands at 29 k-points) and 18 s (bands at 129 k-points) on 16 vCPUs (Intel Xeon).", "r²SCAN+rVV10 single point with band energies (6 atoms, 6×6×6 k-mesh, bands at 15 k-points, spin-polarised): 24 s on 4 vCPUs (Intel Xeon).", "Together these used 26 vCPU-minutes."]}}